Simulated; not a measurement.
{"formula": "Na2Sn3Te6", "space_group": "C2/m", "property": "orbital make-up of the electronic states", "method": {"name": "r²SCAN+rVV10, with Löwdin's projections of the states", "program": "our DFT code", "known_error": "In our tests on 61 crystals, our DFT code and VASP agreed within 0.05 eV on a centre and 1 point on a share nine times in ten, but another choice of orbitals often changes a share by 10 to 60% of itself, and typically moves a centre by 0.1 eV, or by 0.3 for an early metal's d and 0.7 for a metal's p."}, "notes": ["Our DFT code projects the states on free atoms' orbitals, made orthogonal by Löwdin's method, and our own script averages over energy, so counts and shares are approximate.", "A shell's centre is the mean energy of the middle 80% of its filled states, over all its element's atoms, and its marks are the means around their 10% and 90% points. Its count includes its share of the bonds, so a formally empty shell has one too.", "Energies are from the Fermi level, and states are counted down to −17 eV. A shell may have gaps between its marks, so its centre is a mean and needn't be a level. Weight in a distant band can pull a mark far out, and the centre too.", "Densities of states are of both spins, and are converged to about 5%, except beside narrow peaks and in dips. Those at the Fermi level are averaged over about 0.1 eV, so beside a steep edge they take in its tail.", "The rest of the states lies in shells that aren't named, such as most elements' outer s, or in no orbital, as between the atoms. Most metals' empty p shells aren't projected on, so their neighbours' counts and shares take in part of that weight.", "These states are calculated without spin–orbit coupling, which would split Sn 5p and Te 5p."], "values": {"filled_shells": {"Sn 5s": {"electrons_per_atom": 1.6, "centre_eV": -7.1, "lower_mark_eV": -11.3, "upper_mark_eV": -1.8}, "Sn 5p": {"electrons_per_atom": 2.1, "centre_eV": null, "lower_mark_eV": null, "upper_mark_eV": -2.0}, "Te 5s": {"electrons_per_atom": 1.8, "centre_eV": -11.07, "lower_mark_eV": -12.1, "upper_mark_eV": -7.6}, "Te 5p": {"electrons_per_atom": 4.5, "centre_eV": -2.41, "lower_mark_eV": -5.2, "upper_mark_eV": -0.9}}, "states_at_the_fermi_level_per_eV_per_atom": 0.4, "mean_states_per_eV_per_atom_in_ranges_from_the_fermi_level": {"−1.5 to 0 eV": 0.54, "−0.3 to 0 eV": 0.29, "0 to 0.3 eV": 0.47, "0 to 1.5 eV": 0.24}, "shares_at_the_fermi_level_percent": {"Te 5p": 65, "Sn 5s": 26, "Sn 5p": 3, "Te 5s": 1, "the rest": 5}, "states_at_the_fermi_level_per_eV_per_atom_of_its_element": {"Sn 5s": 0.38, "Sn 5p": 0.038, "Te 5s": 0.006, "Te 5p": 0.47}}, "structure": {"cell": {"a": 7.337, "b": 12.658, "c": 7.977, "beta": 107.97}, "sites": [["Na", "4g", 0, 0.1648, 0], ["Sn", "2c", 0, 0, 0.5], ["Sn", "4h", 0, 0.3282, 0.5], ["Te", "4i", 0.2593, 0, 0.2733], ["Te", "8j", 0.2462, 0.1649, 0.7323]], "relaxed_in": "r²SCAN+rVV10", "starting_structure": "a calculated one from the Alexandria database"}, "ground_state": {"method": "r²SCAN+rVV10", "program": "our DFT code", "energy_above_hull_meV_per_atom": 34, "magnetic_order": "none"}, "notes_on_the_results": {"notes": ["Part of Sn 5p lies far down, among the s bands, which pull its lower mark down to −11.4 eV, and can pull its centre too, which comes out at −4.50 eV, so neither is given as a value.", "Within 1.5 eV of the Fermi level the density of states, per eV and atom and averaged over about 0.1 eV, is highest (0.98) at −1.40 eV. Within 1.5 eV of the Fermi level it is lowest (0.000) at the upper end of that range."]}, "run_times": {"this_property": ["Our DFT code, r²SCAN+rVV10 single point with density of states (11 atoms, 180 k-points, 1,089-point k-mesh for the density of states): 57 s on 16 vCPUs (Intel Xeon)."]}}